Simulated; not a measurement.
{"formula": "Ca4TiN4", "space_group": "P-1", "property": "band gap", "method": {"name": "HSE06, without phonons or spin–orbit coupling, but for the values that name the coupling", "program": "dft", "known_error": "In our tests on 150 semiconductors to which it gave 1 to 4 eV, HSE06 missed the measured gap by 0.3 eV on average, and was up to about 1 eV too narrow in ionic ones."}, "notes": ["Coordinates of k are in the reciprocal axes of the conventional cell."], "values": {"band_gap_eV": 2.48, "gap_type": "indirect", "valence_top_at": "zone-boundary point k = (0.5, 0.5, 0)", "conduction_bottom_at": "Γ", "least_direct_gap_eV": 2.63, "least_direct_gap_at": "Γ", "band_gap_with_spin_orbit_eV": 2.48}, "structure": {"cell": {"a": 5.972, "b": 6.008, "c": 8.957, "alpha": 71.68, "beta": 79.55, "gamma": 67.97}, "sites": [["Ca", "2i", 0.2287, 0.4204, 0.3231], ["Ca", "2i", 0.2358, 0.9542, 0.1063], ["Ca", "2i", 0.2611, 0.7703, 0.5188], ["Ca", "2i", 0.2706, 0.5191, 0.9273], ["Ti", "2i", 0.284, 0.1523, 0.7435], ["N", "2i", 0.0295, 0.2916, 0.8898], ["N", "2i", 0.1186, 0.1674, 0.5718], ["N", "2i", 0.482, 0.3649, 0.696], ["N", "2i", 0.487, 0.824, 0.8639]], "relaxed_in": "r²SCAN", "starting_structure": "a measured one from the Crystallography Open Database"}, "ground_state": {"method": "r²SCAN", "program": "dft", "energy_above_hull_meV_per_atom": 0, "band_gap_eV": 1.94, "magnetic_order": "none"}, "notes_on_the_results": {"notes": ["Spin–orbit coupling doesn't change the gap in r²SCAN on this structure, and so is taken not to change HSE06's."]}, "run_times": {"this_property": ["HSE06 single point (18 atoms, 32 k-points): 65 s on 16 vCPUs (AMD EPYC).", "r²SCAN+SOC single point with band energies (18 atoms, 32 k-points, with a search for the band edges): 8.7 min on 16 vCPUs (AMD EPYC).", "Together these used 2.6 vCPU-hours.", "Of these, the runs added for a study of the band edges with spin–orbit coupling used 2.3 vCPU-hours."]}}